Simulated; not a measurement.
{"formula": "Y4CoNi3", "space_group": "Pmm2", "property": "orbital make-up of the electronic states", "method": {"name": "r²SCAN, with Löwdin's projections of the states", "program": "our DFT code", "known_error": "In our tests on 61 crystals, our DFT code and VASP agreed within 0.05 eV on a centre and 1 point on a share nine times in ten, but another choice of orbitals often changes a share by 10 to 60% of itself, and typically moves a centre by 0.1 eV, or by 0.3 for an early metal's d and 0.7 for a metal's p."}, "notes": ["Our DFT code projects the states on free atoms' orbitals, made orthogonal by Löwdin's method, and our own script averages over energy, so counts and shares are approximate.", "A shell's centre is the mean energy of the middle 80% of its filled states, over all its element's atoms, and its marks are the means around their 10% and 90% points. Its count includes its share of the bonds, so a formally empty shell has one too.", "Energies are from the Fermi level, and states are counted down to −12 eV, or −17 for Y 4d. A shell may have gaps between its marks, so its centre is a mean and needn't be a level. Weight in a distant band can pull a mark far out, and the centre too.", "Densities of states are of both spins, and are converged to about 5%, except beside narrow peaks and in dips. Those at the Fermi level are averaged over about 0.1 eV, so beside a steep edge they take in its tail.", "The rest of the states lies in shells that aren't named, such as most elements' outer s, or in no orbital, as between the atoms. Most metals' empty p shells aren't projected on, so their neighbours' counts and shares take in part of that weight.", "The d shell of Y is wide enough to take in part of the neighbours' states, so its weight in the filled states and at the Fermi level can be too high.", "The remaining notes are on the crystal's structure and ground state.", "r²SCAN puts the magnetic metals Cr, Fe and Co too low in energy beside many of their compounds, so one that has been made can seem unstable, most of all where that element is among its competing phases.", "r²SCAN can give a metal moments that are too large, or that the real one lacks, and can choose the wrong order."], "values": {"filled_shells": {"Y 4d": {"electrons_per_atom": 2.1, "centre_eV": -1.95, "lower_mark_eV": -3.6, "upper_mark_eV": -0.3}, "Co 3d": {"electrons_per_atom": 7.8, "centre_eV": -2.15, "lower_mark_eV": -3.3, "upper_mark_eV": -0.8}, "Ni 3d": {"electrons_per_atom": 8.9, "centre_eV": -1.92, "lower_mark_eV": -2.8, "upper_mark_eV": -1.0}}, "states_at_the_fermi_level_per_eV_per_atom": 0.72, "mean_states_per_eV_per_atom_in_ranges_from_the_fermi_level": {"−1.5 to 0 eV": 1.32, "−0.3 to 0 eV": 0.69, "0 to 0.3 eV": 0.7, "0 to 1.5 eV": 1.06}, "shares_at_the_fermi_level_percent": {"Y 4d": 50, "Ni 3d": 19, "Co 3d": 9, "the rest": 22}, "states_at_the_fermi_level_per_eV_per_atom_of_its_element": {"Y 4d": 0.71, "Co 3d": 0.54, "Ni 3d": 0.37}}, "structure": {"cell": {"a": 3.838, "b": 3.944, "c": 10.788}, "sites": [["Y", "1a", 0, 0, 0], ["Y", "1b", 0, 0.5, 0.2755], ["Y", "1c", 0.5, 0, 0.4954], ["Y", "1d", 0.5, 0.5, 0.7811], ["Co", "1a", 0, 0, 0.6979], ["Ni", "1b", 0, 0.5, 0.5695], ["Ni", "1c", 0.5, 0, 0.2056], ["Ni", "1d", 0.5, 0.5, 0.0724]], "relaxed_in": "r²SCAN", "starting_structure": "a calculated one from the Alexandria database"}, "ground_state": {"method": "r²SCAN", "program": "our DFT code", "energy_above_hull_meV_per_atom": 28, "magnetic_order": "antiferromagnetic"}, "notes_on_the_results": {"notes": ["Within 1.5 eV of the Fermi level the density of states, per eV and atom and averaged over about 0.1 eV, is highest (2.78) at the lower end of that range. Within 1.5 eV of the Fermi level it is lowest (0.59) at −0.30 eV."]}, "run_times": {"this_property": ["Our DFT code, r²SCAN single point with density of states (16 atoms, 243 k-points, 867-point k-mesh for the density of states, spin-polarised): 2.8 min on 16 vCPUs (AMD EPYC)."]}}